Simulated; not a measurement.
{"series": "Guests put into the same voids of amorphous W₂N, in which only the guest changes", "guest": "Zr", "host": "amorphous W₂N", "what": "One extra Zr atom, put in turn into each cell's roomiest void and the roomiest that lies 4.5 Å or more from that, and the lowest way that was found out of the place in which it comes to rest. That can be the site of a host atom, which it has pushed away. These are single hops, often uphill or with neighbours moving too, and not a path across the film.", "method": "Plane-wave PAW DFT in our DFT code, in neutral cells at the host's own lattice, with a Gaussian smearing of 0.1 eV and no vibrational terms. r²SCAN relaxed the atoms to about 0.025 eV/Å, and ran climbing-image elastic bands to 0.06, at the one k-point (¼, ¼, ¼) and without the program's default test that a top has only one unstable direction. Its energies are single points with a search for lower electronic states, on a shifted 2×2×2 mesh, with a smooth cutoff centred on 510 eV, and are extrapolated to no smearing. PBEsol and RPBE have the same structures, scaled to the host's volume in that functional, with no relaxation or search of their own, so a very low barrier can come out negative. They start from r²SCAN's state, or for a foreign guest from V to Ni afresh, with a moment on it.", "search": "The learned potential PET-MAD-S 1.6 let the guest fall, up to six times, to any lower state that it found within 2 Å or behind a barrier under 0.3 eV. It then pulled it in up to 16 directions until it rested in a well 2 Å or more away, and relaxed up to six of those paths. r²SCAN ran up to four of the lowest. From r²SCAN's start, another learned potential then made bands to up to 32 points around the guest, and r²SCAN ran up to three of the lowest. Where r²SCAN met a lower start, both searches proposed again from there, for up to six rounds in all. r²SCAN's lowest band from the last start that moves the guest 1.8 Å or more is given, with any that ends in a well preferred.", "definitions": "The solution energy is the cell's with the guest, less the host's and that of an atom of the guest's element. Where the host relaxed to a lower state once the guest was taken out, that state is the reference (host_settled_by_eV). The barrier is the path's top over its start, and the top over the element is the sum of those two. Any settling of the glass along the path counts in its top and end. Where the guest's resting place includes the chief moves of a still lower state, which the same cell reached once a guest was taken out in another run, that one is the reference (host_settled_in_another_run_by_eV). An element's reference is its crystal, relaxed in each functional: hexagonal close-packed Zr. A rate is (kT/h) exp(−barrier/kT), with that prefactor assumed, for a guest that is already at the start. It ignores the hop back, and so is no rate of diffusion. Neighbours lie within 0.45 Å of the sum of the two covalent radii. Charges and volumes are Bader's, and are null where the program warned of unstable basins at or beside the guest, and for Be, whose charges proved erratic. Moments are Hirshfeld's, and in a host that is otherwise no magnet a small one on the cell alone may be an artefact. atoms_near lists those within 3.6 Å of the guest, by their x, y and z from it in Å. band is at the one k-point, and gives each image's distance of the guest from its start in Å, and its energy in eV. Of the other bands, an unfinished one was usually stopped as too high, so its top is no saddle, and one to no well ends under 0.05 eV below its top. band's_warnings are the program's own codes. estimated_change_at_a_relaxed_volume_eV comes from the pressures and the bulk modulus, and isn't included in any value.", "lab_check": "This missed its check. It rests on three loose measurements of Cu's activation energy, with a mark of 25% on average. The last probably includes the energy of solution, and our mean top over the element is 58% under it. We found no value that we could use for amorphous Ta–N, Ta–Si–N, Ti–Si–N, W–N or a carbide. In 32 scored cases in metallic glasses the same barrier was on average 53% off, and too low in all. So these single hops' barriers and rates shouldn't be taken for those of long-range diffusion. No solution energy was checked.", "known_errors": "Sites differ, so in nitrides and carbides a case's mean solution energy has a standard error of about 0.24 eV (34% of its typical size), and its mean barrier one of 0.23 eV (18%). In other hosts those are 0.16 eV (26%) and 0.18 eV (16%). A missed path leaves a barrier too high, and a missed site leaves a solution energy too high and usually its barrier too low. A settling of the glass that no run exposed counts as binding, and leaves a solution energy too low. The later rounds of the search lowered the first round's top by over 0.1 eV in 161 of 791 voids. In 5% of hops the motion across the top is chiefly the host's, so the barrier of the guest's own step may differ. In 15 cases, a search twice as hard from another seed moved 90 solution energies by a mean of 0.24 eV (31% of their mean size): 22 down and 14 up by over 0.1 eV, and at worst by 2.0. It moved 88 barriers by a mean of 0.29 eV (22% of their mean size): 22 down and 24 up by over 0.1 eV, and at worst by 2.5. It moved those 15 cases' mean barriers by a mean of 0.16 eV (12% of their mean size). Going from the one k-point to the mesh moved 1309 barriers of voids and vacancies by a mean of 0.05 eV (5% of their mean size), and a 3×3×3 mesh then moved 16 voids' barriers by a mean of 0.02 eV (1% of their mean size). VASP's r²SCAN, on the same structures, differed from 23 barriers by a mean of 0.005 eV (0.5% of their mean size). The test of a top's order left 13 voids' barriers unchanged, 12 of them in metallic glasses. Three more, in trial cells of nitrides, gave no comparison, as the repeat found a lower start. No larger cell was tried.", "the_host": {"cells": "3 periodic cells with no surface, chosen from four or five for a low energy and no strong Bragg peak, though so small a cell can be partly ordered or demixed. Learned potentials quenched them from the melt (PET-MAD-S 1.6 at about 300 K/ps), with springs to keep hot anions from pairing. The learned PET-MAD-S 1.6 annealed each briefly and kept whichever of 520 or more local disturbances, swaps of unlike atoms among them, lowered it, and r²SCAN relaxed it to about zero stress. Such a glass can still settle further, and a deposited film can be more porous, less pure or crystalline.", "atoms_in_a_cell": {"N": 36, "W": 72}, "in_r²SCAN_without_spin": {"density_g_cm3": 16.05, "one_cell's_rough_bulk_modulus_GPa": 280, "states_at_the_Fermi_level_per_eV_and_atom": 0.44, "mean_Bader_charges_e": {"N": -1.51, "W": 0.76}}}, "over_the_voids": {"solution_energy_eV": {"count": 6, "mean": {"r²SCAN": -1.58, "PBEsol": -1.57, "RPBE": -1.16}, "r²SCAN's_range": [-2.5], "r²SCAN's_standard_error": 0.32, "methods'_agreement_beyond_0.05_eV": {"on_each_member's_sign": {"agree": 5, "disagree": 1}, "on_each_pair's_order": {"agree": 10, "disagree": 5}}}, "barrier_eV": {"count": 6, "mean": {"r²SCAN": 2.48, "PBEsol": 2.34, "RPBE": 2.1}, "r²SCAN's_range": [4.2], "r²SCAN's_standard_error": 0.41, "methods'_agreement_beyond_0.05_eV": {"on_each_member's_sign": {"agree": 6, "disagree": 0}, "on_each_pair's_order": {"agree": 15, "disagree": 0}}}, "top_over_the_element_eV": {"count": 6, "mean": {"r²SCAN": 0.9, "PBEsol": 0.76, "RPBE": 0.94}, "r²SCAN's_range": [-0.35, 2.52], "r²SCAN's_standard_error": 0.43, "methods'_agreement_beyond_0.05_eV": {"on_each_member's_sign": {"agree": 5, "disagree": 1}, "on_each_pair's_order": {"agree": 14, "disagree": 0, "too_close_to_tell": 1}}}}, "voids": [{"cell": 1, "solution_energy_eV": {"r²SCAN": -2.5, "PBEsol": -2.85, "RPBE": -2.2}, "barrier_eV": {"r²SCAN": 2.15, "PBEsol": 2.13, "RPBE": 1.96}, "top_over_the_element_eV": {"r²SCAN": -0.35, "PBEsol": -0.71, "RPBE": -0.23}, "end_over_start_eV": {"r²SCAN": 0.99, "PBEsol": 1.1, "RPBE": 0.7}, "log10_of_the_hop's_rate_per_s": {"100 °C": {"r²SCAN": -16.1, "PBEsol": -15.9, "RPBE": -13.6, "spread": 2.5}, "400 °C": {"r²SCAN": -2.9, "PBEsol": -2.8, "RPBE": -1.6, "spread": 1.3}}, "host_settled_in_another_run_by_eV": {"r²SCAN": 0.38}, "in_r²SCAN": {"start's_distance_from_the_void_Å": 0.5, "at_the_start": {"neighbours": {"N": {"count": 5, "shortest_Å": 2.13, "mean_Å": 2.32}, "W": {"count": 10, "shortest_Å": 2.92, "mean_Å": 3.17}}, "charge_e": 2.02, "volume_Å³": 11.9, "moment_μB": 0.0}, "host_atoms_displaced_over_1_Å_at_the_start": {"N": 1, "W": 1}, "rise_in_the_cell's_pressure_on_insertion_GPa": 1.24, "estimated_change_at_a_relaxed_volume_eV": {"solution_energy": -0.03, "barrier": -0.03}, "at_the_top": {"neighbours": {"N": {"count": 5, "shortest_Å": 2.12, "mean_Å": 2.29}, "W": {"count": 10, "shortest_Å": 2.96, "mean_Å": 3.22}}, "charge_e": 2.06, "volume_Å³": 12.1, "moment_μB": 0.0}, "moving_most_across_the_top": "W, 3.0 Å from the guest", "at_the_end": {"neighbours": {"N": {"count": 4, "shortest_Å": 2.1, "mean_Å": 2.16}, "W": {"count": 10, "shortest_Å": 2.88, "mean_Å": 3.25}}, "charge_e": 1.98, "volume_Å³": 12.4, "moment_μB": 0.0}, "jump_Å": 2.71, "neighbours_left_behind": 9, "other_atoms_that_moved_over_1_Å": ["W 4.0"], "band": [[0.0, 0.0], [0.1, 0.2], [0.1, 2.19], [0.7, 1.33], [1.0, 1.69], [1.3, 1.14], [2.7, 1.09]], "band's_warnings": ["neb_end_point"], "other_bands'_tops_eV": ["3.94", "2.48 (unfinished)", "5.18 (unfinished)", "4.65 (unfinished)"], "moved_with_spin": false, "rise_in_the_cell's_pressure_from_start_to_top_GPa": 0.55}}, {"cell": 1, "solution_energy_eV": {"r²SCAN": -1.43, "PBEsol": -1.97, "RPBE": -1.08}, "barrier_eV": {"PBEsol": 1.29, "RPBE": 1.27}, "top_over_the_element_eV": {"r²SCAN": -0.02, "PBEsol": -0.68, "RPBE": 0.19}, "end_over_start_eV": {"r²SCAN": 1.1, "PBEsol": 0.97, "RPBE": 1.12}, "log10_of_the_hop's_rate_per_s": {"100 °C": {"r²SCAN": -6.1, "PBEsol": -4.5, "RPBE": -4.3, "spread": 1.8}, "400 °C": {"r²SCAN": 2.6, "PBEsol": 3.5, "RPBE": 3.6, "spread": 1.0}}, "in_r²SCAN": {"start's_distance_from_the_void_Å": 0.6, "at_the_start": {"neighbours": {"N": {"count": 5, "shortest_Å": 2.27, "mean_Å": 2.3}, "W": {"count": 10, "shortest_Å": 2.74, "mean_Å": 3.15}}, "charge_e": 1.84, "volume_Å³": 11.9, "moment_μB": 0.0}, "host_atoms_displaced_over_1_Å_at_the_start": {"N": 1, "W": 1}, "rise_in_the_cell's_pressure_on_insertion_GPa": 0.38, "estimated_change_at_a_relaxed_volume_eV": {"solution_energy": 0.0, "barrier": 0.0}, "at_the_top": {"neighbours": {"N": {"count": 6, "shortest_Å": 2.12, "mean_Å": 2.29}, "W": {"count": 11, "shortest_Å": 2.69, "mean_Å": 3.24}}, "charge_e": 1.99, "volume_Å³": 11.4, "moment_μB": 0.0}, "moving_most_across_the_top": "W, 5.7 Å from the guest", "at_the_end": {"neighbours": {"N": {"count": 6, "shortest_Å": 2.13, "mean_Å": 2.28}, "W": {"count": 11, "shortest_Å": 2.7, "mean_Å": 3.25}}, "charge_e": 2.0, "volume_Å³": 11.3, "moment_μB": 0.0}, "jump_Å": 2.21, "neighbours_left_behind": 7, "other_atoms_that_moved_over_1_Å": ["W 1.6", "W 1.1"], "band": [[0.0, 0.0], [0.4, 0.59], [1.0, 1.28], [1.4, 1.15], [1.7, 1.16], [1.8, 1.3], [1.9, 1.39], [2.1, 1.42], [2.1, 1.29], [2.2, 1.12], [2.2, 1.12]], "other_bands'_tops_eV": ["2.80", "1.90 (unfinished)", "5.15 (unfinished)"], "moved_with_spin": false, "rise_in_the_cell's_pressure_from_start_to_top_GPa": 0.25}}, {"cell": 2, "solution_energy_eV": {"r²SCAN": -2.16, "PBEsol": -1.73, "RPBE": -1.72}, "barrier_eV": {"r²SCAN": 2.73, "PBEsol": 2.31, "RPBE": 2.21}, "top_over_the_element_eV": {"r²SCAN": 0.57, "PBEsol": 0.58, "RPBE": 0.48}, "end_over_start_eV": {"r²SCAN": 2.66, "PBEsol": 2.34, "RPBE": 2.19}, "log10_of_the_hop's_rate_per_s": {"100 °C": {"r²SCAN": -24.0, "PBEsol": -18.3, "RPBE": -16.9, "spread": 7.1}, "400 °C": {"r²SCAN": -7.3, "PBEsol": -4.2, "RPBE": -3.4, "spread": 3.9}}, "host_settled_in_another_run_by_eV": {"r²SCAN": 0.53}, "in_r²SCAN": {"start's_distance_from_the_void_Å": 0.8, "at_the_start": {"neighbours": {"N": {"count": 7, "shortest_Å": 2.15, "mean_Å": 2.35}, "W": {"count": 11, "shortest_Å": 2.93, "mean_Å": 3.25}}, "charge_e": 2.12, "volume_Å³": 11.2, "moment_μB": 0.0}, "host_atoms_displaced_over_1_Å_at_the_start": {"N": 4}, "rise_in_the_cell's_pressure_on_insertion_GPa": 3.43, "estimated_change_at_a_relaxed_volume_eV": {"solution_energy": -0.16, "barrier": -0.23}, "at_the_top": {"neighbours": {"N": {"count": 5, "shortest_Å": 2.14, "mean_Å": 2.33}, "W": {"count": 12, "shortest_Å": 2.8, "mean_Å": 3.25}}, "charge_e": 1.8, "volume_Å³": 12.5, "moment_μB": 0.0}, "moving_most_across_the_top": "N, 2.8 Å from the guest", "at_the_end": {"neighbours": {"N": {"count": 6, "shortest_Å": 2.2, "mean_Å": 2.39}, "W": {"count": 12, "shortest_Å": 2.79, "mean_Å": 3.26}}, "charge_e": 1.96, "volume_Å³": 11.6, "moment_μB": 0.0}, "jump_Å": 2.3, "neighbours_left_behind": 9, "other_atoms_that_moved_over_1_Å": ["W 1.6", "W 1.3", "N 1.2"], "band": [[0.0, 0.0], [0.1, 0.07], [0.1, 0.44], [0.3, 1.23], [0.6, 1.71], [1.0, 2.37], [1.6, 2.72], [2.0, 2.85], [2.0, 2.6], [2.2, 2.53], [2.3, 2.79]], "band's_warnings": ["neb_end_point"], "other_bands'_tops_eV": ["3.27 (unfinished)", "4.85 (unfinished)"], "moved_with_spin": false, "rise_in_the_cell's_pressure_from_start_to_top_GPa": 1.78}}, {"cell": 2, "barrier_eV": {"PBEsol": 1.46, "RPBE": 1.4}, "end_over_start_eV": {"PBEsol": 1.0, "RPBE": 0.8}, "log10_of_the_hop's_rate_per_s": {"100 °C": {"r²SCAN": -8.9, "PBEsol": -6.8, "RPBE": -6.0, "spread": 2.9}, "400 °C": {"r²SCAN": 1.1, "PBEsol": 2.2, "RPBE": 2.7, "spread": 1.6}}, "in_r²SCAN": {"start's_distance_from_the_void_Å": 0.7, "at_the_start": {"neighbours": {"N": {"count": 5, "shortest_Å": 2.16, "mean_Å": 2.22}, "W": {"count": 10, "shortest_Å": 2.7, "mean_Å": 3.14}}, "charge_e": 1.87, "volume_Å³": 11.1, "moment_μB": 0.0, "atoms_near": "N -2.01 0.77 0.15; N -1.17 -1.23 1.39; N 1.49 -0.63 1.52; N 0.02 -0.90 -2.07; N 0.88 2.12 -0.05; W 0.45 -2.54 -0.79; W -0.79 2.41 -1.09; W 2.54 0.89 0.61; W -1.84 0.61 2.14; W -2.74 -1.31 0.08; W 2.02 -0.37 -2.28; N -0.39 1.98 2.34; W 0.60 -2.40 1.95; N -1.79 1.48 -2.57"}, "host_atoms_displaced_over_1_Å_at_the_start": {"N": 1, "W": 1}, "rise_in_the_cell's_pressure_on_insertion_GPa": 4.7, "estimated_change_at_a_relaxed_volume_eV": {"solution_energy": -0.37, "barrier": 0.0}, "at_the_top": {"neighbours": {"N": {"count": 6, "shortest_Å": 2.05, "mean_Å": 2.4}, "W": {"count": 13, "shortest_Å": 2.52, "mean_Å": 3.38}}, "charge_e": 1.99, "volume_Å³": 12.0, "moment_μB": 0.0, "atoms_near": "N -1.77 -0.77 0.69; N 1.87 1.15 0.03; N -0.81 0.17 -2.16; N -1.40 1.85 0.53; W 1.06 1.34 -1.85; N 0.48 0.66 2.49; W -0.98 -0.81 2.48; N 0.80 -2.06 -1.81; N -0.25 -2.58 1.52; W 3.01 -0.30 0.87; W -0.65 3.18 -0.79; W -2.99 0.69 1.36; W -0.32 2.57 2.19; W -1.98 -2.74 0.37; N -2.72 -1.74 -1.25; N 2.38 -1.90 1.86; W -2.95 0.15 -2.05"}, "moving_most_across_the_top": "the guest", "at_the_end": {"neighbours": {"N": {"count": 5, "shortest_Å": 2.05, "mean_Å": 2.24}, "W": {"count": 9, "shortest_Å": 2.55, "mean_Å": 3.16}}, "charge_e": 1.92, "volume_Å³": 11.9, "moment_μB": 0.0}, "jump_Å": 1.97, "neighbours_left_behind": 9, "other_atoms_that_moved_over_1_Å": ["W 1.5"], "band": [[0.0, 0.0], [0.1, 0.07], [0.1, 0.11], [0.3, 0.27], [0.9, 0.42], [1.1, 0.68], [1.6, 1.59], [1.9, 1.2], [2.0, 1.12]], "other_bands'_tops_eV": ["1.66", "1.69", "2.07"], "proposed_paths_that_gave_no_band": 1, "moved_with_spin": false, "rise_in_the_cell's_pressure_from_start_to_top_GPa": -0.03}}, {"cell": 3, "solution_energy_eV": {"PBEsol": -1.78, "RPBE": -1.06}, "barrier_eV": {"PBEsol": 2.9, "RPBE": 2.38}, "top_over_the_element_eV": {"PBEsol": 1.12, "RPBE": 1.33}, "end_over_start_eV": {"PBEsol": 2.42, "RPBE": 1.93}, "log10_of_the_hop's_rate_per_s": {"100 °C": {"r²SCAN": -24.8, "PBEsol": -26.3, "RPBE": -19.3, "spread": 7.0}, "400 °C": {"r²SCAN": -7.7, "PBEsol": -8.6, "RPBE": -4.7, "spread": 3.9}}, "in_r²SCAN": {"start's_distance_from_the_void_Å": 0.9, "at_the_start": {"neighbours": {"N": {"count": 6, "shortest_Å": 2.06, "mean_Å": 2.33}, "W": {"count": 12, "shortest_Å": 2.9, "mean_Å": 3.32}}, "charge_e": 2.06, "volume_Å³": 11.5, "moment_μB": 0.0, "atoms_near": "N 1.17 1.65 0.37; N -1.30 1.08 1.38; N 1.67 -1.22 0.78; N -1.88 -0.33 -1.18; N 0.82 -0.96 -2.24; N -2.08 -1.32 1.21; W -0.88 -2.05 -1.85; W -1.08 -0.51 2.71; W 2.81 0.55 0.95; W 0.29 1.94 2.43; W 0.89 2.41 -1.82; W -1.73 1.81 -1.93; W -3.10 0.46 0.70; N 0.47 -3.24 -0.91; W 1.71 -0.81 2.88; N 0.12 -2.23 2.82"}, "host_atoms_displaced_over_1_Å_at_the_start": {"N": 1, "W": 1}, "rise_in_the_cell's_pressure_on_insertion_GPa": 1.5, "estimated_change_at_a_relaxed_volume_eV": {"solution_energy": -0.04, "barrier": -0.18}, "at_the_top": {"neighbours": {"N": {"count": 5, "shortest_Å": 2.06, "mean_Å": 2.28}, "W": {"count": 8, "shortest_Å": 2.81, "mean_Å": 3.13}}, "charge_e": 1.97, "volume_Å³": 11.9, "moment_μB": 0.0}, "moving_most_across_the_top": "the guest", "at_the_end": {"neighbours": {"N": {"count": 5, "shortest_Å": 2.12, "mean_Å": 2.24}, "W": {"count": 11, "shortest_Å": 2.84, "mean_Å": 3.18}}, "charge_e": 1.99, "volume_Å³": 11.8, "moment_μB": 0.0}, "jump_Å": 2.95, "neighbours_left_behind": 11, "other_atoms_that_moved_over_1_Å": ["N 1.9", "W 1.7"], "band": [[0.0, 0.0], [0.1, 0.46], [0.2, 1.5], [0.1, 1.31], [0.2, 0.59], [0.2, 0.19], [0.6, 1.07], [1.2, 1.7], [2.1, 2.75], [2.8, 2.36], [3.0, 2.36]], "band's_warnings": ["neb_end_point"], "other_bands'_tops_eV": ["3.69 (unfinished)", "4.19 (unfinished)"], "moved_with_spin": false, "rise_in_the_cell's_pressure_from_start_to_top_GPa": 2.09}}, {"cell": 3, "solution_energy_eV": {"r²SCAN": -1.68, "RPBE": -0.96}, "barrier_eV": {"r²SCAN": 4.2, "PBEsol": 3.92, "RPBE": 3.35}, "top_over_the_element_eV": {"r²SCAN": 2.52, "PBEsol": 2.51, "RPBE": 2.4}, "end_over_start_eV": {"r²SCAN": 3.89, "PBEsol": 3.69, "RPBE": 3.07}, "log10_of_the_hop's_rate_per_s": {"100 °C": {"r²SCAN": -43.8, "PBEsol": -40.1, "RPBE": -32.4, "spread": 11.4}, "400 °C": {"r²SCAN": -18.3, "PBEsol": -16.2, "RPBE": -12.0, "spread": 6.3}}, "in_r²SCAN": {"start's_distance_from_the_void_Å": 0.8, "at_the_start": {"neighbours": {"N": {"count": 7, "shortest_Å": 2.11, "mean_Å": 2.38}, "W": {"count": 8, "shortest_Å": 2.87, "mean_Å": 3.2}}, "charge_e": 2.21, "volume_Å³": 11.2, "moment_μB": 0.0, "atoms_near": "N 1.00 -1.74 0.67; N 1.15 1.37 -1.22; N -0.03 0.53 2.11; N -1.60 0.17 -1.48; N -1.92 -1.51 0.70; N 0.90 -1.12 -2.13; W -2.84 0.24 0.36; N -1.96 1.98 0.78; W 1.71 -0.49 2.41; W -0.57 1.79 -2.45; W 2.41 -1.71 -0.95; N 2.24 1.54 1.57; W -0.60 -3.09 0.83; W -0.86 -0.97 -2.99; W 3.06 1.08 -0.31"}, "host_atoms_displaced_over_1_Å_at_the_start": {"N": 7, "W": 9}, "rise_in_the_cell's_pressure_on_insertion_GPa": 2.34, "estimated_change_at_a_relaxed_volume_eV": {"solution_energy": -0.09, "barrier": -0.5}, "at_the_top": {"neighbours": {"N": {"count": 5, "shortest_Å": 2.11, "mean_Å": 2.32}, "W": {"count": 8, "shortest_Å": 2.86, "mean_Å": 3.06}}, "charge_e": 1.86, "volume_Å³": 12.9, "moment_μB": 0.0, "atoms_near": "N 0.31 -1.19 -1.71; N -0.20 1.90 0.91; N -2.10 -0.10 -0.91; N 1.74 -0.12 1.50; N 0.78 -2.56 0.80; W 1.88 1.81 1.18; W -1.49 -1.99 -1.45; W -1.31 1.04 2.37; W -0.26 -1.78 2.38; W 1.99 -2.15 -0.68; W -2.78 -0.76 1.05; W 1.93 -0.36 -2.63; W -2.61 1.74 -1.47"}, "moving_most_across_the_top": "N, 2.8 Å from the guest", "at_the_end": {"neighbours": {"N": {"count": 5, "shortest_Å": 2.12, "mean_Å": 2.28}, "W": {"count": 9, "shortest_Å": 2.84, "mean_Å": 3.13}}, "charge_e": 1.87, "volume_Å³": 12.5, "moment_μB": 0.0}, "jump_Å": 2.35, "neighbours_left_behind": 8, "other_atoms_that_moved_over_1_Å": ["N 1.7", "N 1.4", "W 1.3", "N 1.1", "N 1.1", "N 1.1", "N 1.0", "N 1.0"], "band": [[0.0, 0.0], [0.4, 0.3], [0.4, 0.89], [0.2, 1.04], [0.3, 1.12], [0.3, 1.02], [0.3, 1.28], [0.5, 2.08], [1.8, 3.71], [2.1, 4.06], [2.4, 3.81]], "other_bands'_tops_eV": ["4.95", "4.53 (to no well)", "5.80 (unfinished)"], "proposed_paths_that_gave_no_band": 1, "moved_with_spin": false, "rise_in_the_cell's_pressure_from_start_to_top_GPa": 3.7}}], "run_times": ["a search for paths on the learned potential PET-MAD-S 1.6 (109 atoms): 3,486 s on 16 vCPUs (Intel Xeon).", "r²SCAN relaxations and elastic bands in our DFT code, for a guest in a void, 7 runs (109 atoms): 1,157 to 3,189 s each on 16 vCPUs (AMD EPYC, AMD EPYC 9755, Intel Xeon).", "searches for saddles and their ends with a learned potential, and not DFT, 8 runs (109 atoms): 33 to 154 s each on one shared H100.", "r²SCAN relaxations and elastic bands in our DFT code, for a guest in a void, 12 runs (109 atoms): 32 to 184 s each on one H100.", "a search for paths on the learned potential PET-MAD-S 1.6, 5 runs (109 atoms): 1,229 to 2,589 s each on 4 vCPUs (AMD EPYC).", "searches for lower electronic states, and single points in r²SCAN, PBEsol and RPBE, in our DFT code, 5 runs (109 atoms): 89 to 110 s each on one H100.", "searches for lower electronic states, and single points in r²SCAN, PBEsol and RPBE, in our DFT code (109 atoms): 5,292 s on 16 vCPUs (AMD EPYC 9755).", "r²SCAN relaxation of an element's crystal in our DFT code (2 atoms): 12 s on 8 vCPUs (AMD EPYC).", "PBEsol relaxation of an element's crystal in our DFT code (2 atoms): 8 s on 8 vCPUs (AMD EPYC).", "RPBE relaxation of an element's crystal in our DFT code (2 atoms): 9 s on 8 vCPUs (AMD EPYC).", "searches for lower electronic states, and single points in r²SCAN, PBEsol and RPBE, in our DFT code, 3 runs (108 atoms): 32 to 42 s each on one H200."]}